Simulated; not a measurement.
{"formula": "IrSn4", "space_group": "Ccce", "property": "electric field gradients and quadrupole couplings", "method": {"name": "r²SCAN", "program": "dft", "known_error": "These runs use's own PAW data, which differ from the ground state's."}, "notes": ["The gradients are for atoms at rest. Vzz is the tensor's principal value of largest size. A coupling is the size of eQVzz/h, for the isotope's tabulated quadrupole moment Q (Stone, IAEA, INDC(NDS)-0833, 2021).", "Spin–orbit coupling is left out, which can move the gradients at and beside Ir and Sn. In our tests it moved some heavy elements' by next to nothing, and Bi's in Bi₂Se₃ by over half.", "The remaining notes are on the crystal's structure and ground state.", "A real form can lie above another if it is made at high pressure or temperature. DFT can also misrank two forms, as r²SCAN puts rutile above anatase, and hcp Co above bcc.", "r²SCAN puts grey tin, the reference for Sn, about 0.1 eV per atom too far below white tin, the metal (against the real difference in Mehl et al., arXiv:2010.07168). So a metal's formation energy can be about 0.1 eV too high for each Sn atom, as our fit to measured intermetallics also finds, with a wide scatter. That changes its energy above the hull only where elemental Sn is a competing phase."], "caution": "Some of these results are doubtful; see the notes after them.", "structure": {"origin_choice": 2, "cell": {"a": 6.328, "b": 11.552, "c": 6.341}, "sites": [["Ir", "4a", 0, 0.25, 0.25], ["Sn", "16i", 0.1761, 0.1228, 0.5748]], "relaxed_in": "r²SCAN", "starting_structure": "a calculated one from the Materials Project"}, "values": {"sites": {"Ir": {"Vzz_1e21_V_per_m2": 6.95, "asymmetry": 0.28, "Vzz_axis": "along b", "isotope": "191Ir", "quadrupole_coupling_size_MHz": 137, "highest_NQR_line_MHz": 69.5}, "Sn": {"Vzz_1e21_V_per_m2": 11.9, "asymmetry": 0.7}}}, "ground_state": {"method": "r²SCAN", "program": "dft", "energy_above_hull_meV_per_atom": 31, "magnetic_order": "none"}, "notes_on_the_results": {"notes": ["By Löwdin's projections in the DFT code, Ir's d orbitals hold 8.19 electrons, and dxy + dx²−y² − (dxz + dyz)/2 − dz² is −0.06, with z along the axis of Vzz. These counts move charge from anions to cations, so they compare only between sites with like neighbours, and to about 0.03 electron. A positive imbalance makes Vzz more positive, but uneven p orbitals, which aren't counted, often outweigh it.", "The gradient at Ir is less sure than the known error says.", "At Sn, a coarser mesh of k-points may change the gradient by up to a quarter, or by 0.04 × 10²¹ V/m² where it is small.", "The remaining notes are on the crystal's structure and ground state.", "Another structure of this formula, one built by analogy with a form of RhSn₄, in space group P3_121, lies 18 meV per atom below the crystal."]}, "run_times": {"this_property": ["r²SCAN single point with electric field gradients (10 atoms, 1,944 k-points): 62 s on 16 vCPUs (Intel Xeon).", "r²SCAN single point with electric field gradients on a coarser k-mesh as a check (10 atoms, 800 k-points): 1.8 min on 4 vCPUs (Intel Xeon).", "r²SCAN single point (10 atoms, 448 k-points): 32 s on 4 vCPUs (AMD EPYC).", "Together these used 26 vCPU-minutes."]}}